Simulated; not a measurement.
{"formula": "SmCuSi", "space_group": "P6_3/mmc", "property": "surface energy and work function", "of": {"face": "(0 0 0 1)", "terminations": ["CuSi, with Sm at 1.98 Å beneath it as cut", "Sm, with CuSi at 1.98 Å beneath it as cut"]}, "method": {"name": "r²SCAN on a slab", "program": "our DFT code", "known_error": "In our r²SCAN tests, work functions were 0.2 eV too low on average and up to 0.7 (37 faces of 16 crystals), and five elements' mean surface energies within 21% of measurement; compounds' are untested."}, "notes": ["The surface stress is rough: in our test on one face of a metal, it went from 0.8 to 1.9 N/m with the mesh and the thickness.", "The cut breaks 20.2 Sm–Cu (3.10 Å) and 20.2 Sm–Si (3.10 Å) bonds per nm², for the two new faces together.", "The slab's two sides differ, so its energy and stress are their means, and any pair of numbers is in the order of the terminations.", "The slab is bare and stoichiometric. A learned potential (PET-OMat) chose its cut and starting positions, from which r²SCAN relaxed it, with its middle held. A reconstruction may have been missed, and no other thickness was tried.", "The remaining notes are on the crystal's structure and ground state.", "Sm is calculated as trivalent, with its 4f electrons held in the core, so their moment and levels are left out. Its PAW file is pslibrary's, regenerated with an added f projector that was set by agreement with VASP."], "caution": "The crystal's structure or ground state is in some doubt; see the notes after the results.", "values": {"mean_surface_energy_J_per_m2": 1.77, "work_function_eV": [5.05, 3.33], "mean_tensile_surface_stress_averaged_over_directions_N_per_m": 1.9, "outer_atoms_move_out_from_slab_middle_A": [{"Cu": 0.05, "Si": -0.13}, {"Sm": -0.08}]}, "structure": {"cell": {"a": 4.138, "c": 7.915}, "sites": [["Sm", "2a", 0, 0, 0], ["Cu", "2c", "1/3", "2/3", 0.25], ["Si", "2d", "1/3", "2/3", 0.75]], "relaxed_in": "r²SCAN", "starting_structure": "a measured one from the Crystallography Open Database", "slab": {"atoms": 12, "thickness_A": 15.8, "surface_cell": {"a": 4.14, "b": 4.14, "gamma": 120.0}}}, "ground_state": {"method": "r²SCAN", "program": "our DFT code", "energy_above_hull_meV_per_atom": 0, "magnetic_order_without_4f_moments": "none"}, "notes_on_the_results": {"notes": ["Another cut of this face gives 1.61 J/m².", "The remaining notes are on the crystal's structure and ground state.", "Learned potentials relaxed some other structures of this formula and put them higher, and DFT didn't calculate them, so one may still be lower."]}, "run_times": {"this_property": ["The learned potential PET-OMat, first guess at the structure, which DFT may not use (6 atoms): 8 s on 4 vCPUs (AMD EPYC).", "The learned potential PET-OMat, screening and relaxations of candidate slabs, 3 runs (at most 112 atoms): from 34 s (1 face) to 2.6 min (13 faces) on 16 vCPUs, summing to 4.3 min.", "Our DFT code, r²SCAN relaxation in a fixed cell, 5 runs (cell with vacuum): from 18 s (12 atoms, 81 k-points, 6 steps) to 52 s (24 atoms, 54 k-points, 6 steps) on 16 vCPUs (AMD EPYC), summing to 3.5 min.", "Our DFT code, r²SCAN single point, 5 runs: from 21 s (12 atoms, 1,008 k-points) to 46 s (24 atoms, 98 k-points, cell with vacuum) on 16 vCPUs (AMD EPYC), summing to 3.4 min.", "Our DFT code, r²SCAN single point, 4 runs: from 16 s (6 atoms, 1,764 k-points) to 93 s (6 atoms, 2,100 k-points) on 4 vCPUs (AMD EPYC), summing to 3.9 min.", "Together these used 3.2 vCPU-hours.", "These runs were for 5 cuts of its faces together."]}}